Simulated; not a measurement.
{"formula": "Sr4Ag3Zn", "space_group": "Pmm2", "property": "relaxed structure and formation energy", "method": {"name": "r²SCAN", "program": "dft", "known_error": "On alloys and other crystals with few anions or none in our tests, it missed measured formation enthalpies by 0.05 eV per atom and volumes by 1.5% on average. Its competing phases and elements may have used one too. Put on one zero, their energies agreed within 0.13 meV per atom in nine of ten, but about one magnetic run in fifty ended in another state."}, "notes": ["A learned potential took the relaxation's first steps, and DFT finished it. No distortion of lower symmetry was looked for, except any that an order of spins or orbitals brings, so the crystal may be unstable against one.", "The hull is built from a list of measured and predicted phases of these elements, in the same method. Most of those were relaxed by a learned potential and then loosely by DFT, which in a few left the potential's cell as it was.", "In our tests the cohesive energies of 22 transition metals missed by 0.4 eV per atom on average, and a compound carries its elements' errors in proportion.", "The states at the Fermi level are averaged over about 0.1 eV.", "A label such as Sr1 counts that element's sites, in the structure's order.", "The formation energy is relative to fcc Sr (ferromagnetic in r²SCAN, unlike the real metal; the moments lower it by about 8 meV per atom), fcc Ag and hcp Zn.", "Our list of phases has no other structure of this formula, so none was compared."], "structure": {"cell": {"a": 4.499, "b": 4.697, "c": 11.979}, "sites": [["Sr", "1a", 0, 0, 0], ["Sr", "1b", 0, 0.5, 0.2825], ["Sr", "1c", 0.5, 0, 0.5011], ["Sr", "1d", 0.5, 0.5, 0.782], ["Ag", "1a", 0, 0, 0.7101], ["Ag", "1b", 0, 0.5, 0.5723], ["Ag", "1c", 0.5, 0, 0.201], ["Zn", "1d", 0.5, 0.5, 0.0801]], "relaxed_in": "r²SCAN", "before_relaxation": {"source": "a calculated one from the Open Quantum Materials Database", "space_group": "Pmm2", "cell": {"a": 4.485, "b": 4.754, "c": 11.997}, "sites": [["Sr", "1a", 0, 0, 0], ["Sr", "1b", 0, 0.5, 0.2828], ["Sr", "1c", 0.5, 0, 0.501], ["Sr", "1d", 0.5, 0.5, 0.7823], ["Ag", "1a", 0, 0, 0.7125], ["Ag", "1b", 0, 0.5, 0.5705], ["Ag", "1c", 0.5, 0, 0.2039], ["Zn", "1d", 0.5, 0.5, 0.0779]]}}, "values": {"formation_energy_eV_per_atom": -0.267, "energy_above_hull_meV_per_atom": 0, "cohesive_energy_eV_per_atom": 2.42, "band_gap_eV": 0.0, "states_at_fermi_level_per_eV_per_atom": 0.57, "unenhanced_sommerfeld_coefficient_mJ_per_K2_per_mol_of_atoms": 1.33, "density_g_per_cm3": 4.85, "volume_Å3_per_atom": 31.64, "magnetic_order": "none", "dimensions_of_bonding": 3, "is_polar": true, "nearest_neighbours_Å": {"Ag–Zn": 2.76, "Ag–Ag": 2.87, "Sr–Ag": 3.3, "Sr–Zn": 3.31}, "neighbours": {"Sr1": "3 Ag (2 at 3.30 and 1 at 3.47 Å), 4 Zn at 3.39 Å and 6 Sr (2 at 4.12 and 4 at 4.17 Å)", "Sr2": "2 Zn at 3.31 Å, 5 Ag (4 at 3.40 and 1 at 3.47 Å) and 6 Sr (2 at 4.12 and 4 at 4.18 Å)", "Sr3": "7 Ag (4 at 3.36, 2 at 3.37 and 1 at 3.60 Å) and 6 Sr (2 at 4.10 and 4 at 4.18 Å)", "Sr4": "6 Ag (4 at 3.36 and 2 at 3.37 Å), 1 Zn at 3.57 Å and 6 Sr (2 at 4.10 and 4 at 4.17 Å)", "Ag1 and Ag2": "2 Ag at 2.87 Å (110° apart) and 7 Sr at 3.36 to 3.47 Å", "Ag3": "2 Zn at 2.76 Å (117° apart) and 7 Sr (2 at 3.30, 4 at 3.40 and 1 at 3.60 Å)", "Zn": "2 Ag at 2.76 Å (117° apart) and 7 Sr (2 at 3.31, 4 at 3.39 and 1 at 3.57 Å)"}, "lowest_mixture_of_other_formulas": [{"formula": "SrAg", "space_group": "Pnma", "share_of_atoms": 0.75, "formation_energy_eV_per_atom": -0.289, "structure_is_from": "the Materials Project"}, {"formula": "SrZn", "space_group": "Pnma", "share_of_atoms": 0.25, "formation_energy_eV_per_atom": -0.201, "structure_is_from": "the Materials Project"}], "energy_above_that_mixture_meV_per_atom": 0}, "notes_on_the_results": {"notes": ["The relaxed crystal is itself among the listed phases, one from OQMD.", "No lower state came from starting with parallel or opposed spins."]}, "run_times": {"relaxation_and_ground_state": ["The learned potential PET-MAD, first guess at the structure, which DFT may not use (8 atoms): 25 s on 4 vCPUs (AMD EPYC).", "r²SCAN single point, 12 runs (8 atoms): from 11 s (128 k-points, light settings) to 2.2 min (128 k-points, spin-polarised, light settings) on 4 vCPUs, summing to 9.3 min.", "r²SCAN relaxation (8 atoms, 168 k-points, 4 steps): 12 s on 16 vCPUs (Intel Xeon).", "r²SCAN single point with band energies (8 atoms, 196 k-points, bands at 158 k-points): 18 s on 16 vCPUs (Intel Xeon).", "Together these used 47 vCPU-minutes."]}}